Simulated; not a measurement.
{"formula": "Ga2Sn2S5", "space_group": "Pna2_1", "property": "an insulator's quasiparticle gap, as photoemission measures it", "method": {"name": "G₀W₀, starting from the crystal as relaxed in r²SCAN", "program": "dft", "settings": {"start": "r²SCAN"}, "as_run": ["G₀W₀ from r²SCAN, by the DFT code, on the structure that r²SCAN relaxed in the DFT code, with the screening's full dependence on frequency and without spin–orbit coupling or phonons."], "by_quantity": ["band gap, least direct gap: G₀W₀ from r²SCAN"], "in_general": "One step of many-body perturbation theory corrects a starting functional's band edges for screened exchange and correlation. Excitons, phonons and spin–orbit coupling, which usually lower absorption edges, are left out. Started from r²SCAN it averaged 0.1 eV above 24 simple solids' measured gaps, and started from HSE06 0.3, scattering by 0.2. From r²SCAN, shallow filled d levels left gaps too narrow, by 1.4 eV in CuCl and 0.5 in ZnO, probably partly because our basis is incomplete. The DFT code calculates the quasiparticle levels. Our own scripts extrapolate them in plane waves and k-points, interpolate the corrections onto the crystal's denser bands, and for heavy atoms may estimate spin–orbit coupling from its effect in r²SCAN."}, "notes": ["G₀W₀ from r²SCAN, by the DFT code, on the structure that r²SCAN relaxed in the DFT code, with the screening's full dependence on frequency and without spin–orbit coupling or phonons."], "caution": "Some of these results are doubtful; see the notes after them.", "values": {"band_gap_by_G₀W₀_from_r²SCAN_in_eV": 2.65, "least_direct_gap_by_G₀W₀_from_r²SCAN_in_eV": 2.71, "excess_of_the_least_direct_gap_over_the_band_gap_by_G₀W₀_from_r²SCAN_in_eV": 0.07}, "structure": {"cell": {"a": 12.554, "b": 6.328, "c": 10.973}, "sites": [["Ga", "4a", 0.1815, 0.1546, 0], ["Ga", "4a", 0.2307, 0.6471, 0.1663], ["Sn", "4a", 0.0215, 0.4469, 0.5256], ["Sn", "4a", 0.0377, 0.0496, 0.297], ["S", "4a", 0.0059, 0.1438, 0.0588], ["S", "4a", 0.0597, 0.6469, 0.2416], ["S", "4a", 0.1736, 0.9802, 0.8157], ["S", "4a", 0.2131, 0.4904, 0.6424], ["S", "4a", 0.228, 0.4956, 0.9799]], "relaxed_in": "r²SCAN", "starting_structure": "a measured one from the Crystallography Open Database"}, "notes_on_the_results": {"notes": ["Band gap by G₀W₀: 2.65 eV, indirect, from Γ to a point near k = (0.36, 0.32, 0.02). The least direct gap is 2.71 eV, at a point near k = (0, 0.27, 0). Here k is in the reciprocal axes of the conventional cell.", "In r²SCAN, G₀W₀'s two edge states lie 1.99 eV apart. With bare exact exchange in place of r²SCAN's exchange and correlation they would lie 7.1 eV apart, so screening takes back 4.5 eV. The quasiparticles' weights Z are 0.77 at the top and 0.79 at the bottom.", "Convergence: 8 k-points, with the screening and the empty bands cut off at 100 eV, give an unconverged 2.53 eV. Extrapolating the mesh, from 4 and 8 points, changes that by −0.02 eV. Extrapolating the basis, by runs with harder PAW files and cutoffs of up to 260 eV on a coarser mesh, and by a remainder that is fitted to higher cutoffs in small cells, changes it by +0.14 eV. An edge lies between the mesh's points, where the correction is interpolated. The numerical error is about ±0.06 eV, mostly from the basis.", "Spin–orbit coupling narrows r²SCAN's gap by 0.06 eV, and with its effect on each edge G₀W₀ would give about 2.58 eV."], "on_the_method": {"caveats": ["An edge lies between the mesh's points, where the correction is interpolated. The numerical error is about ±0.06 eV, mostly from the basis."], "uncertainty_of_the_calculation": {"band gap": "0.06 eV"}}}, "run_times": {"this_calculation": ["G₀W₀@r²SCAN quasiparticle energies with their ground state, 3 runs (36 atoms): from 38 s (2 k-points, 2,148 bands, 100 eV screening cutoff) to 2.4 min (4 k-points, 2,148 bands, 100 eV screening cutoff) on 16 vCPUs (AMD EPYC), summing to 4.3 min.", "G₀W₀@r²SCAN quasiparticle energies with their ground state, 3 runs (36 atoms): from 2.0 min (2 k-points, 4,428 bands, 165 eV screening cutoff) to 12 min (2 k-points, 8,531 bands, 260 eV screening cutoff) on 60 vCPUs, summing to 16 min.", "r²SCAN single point with band energies, 2 runs (36 atoms, 12 k-points): 21 s (bands at 2 k-points) and 26 s (bands at 4 k-points) on 4 vCPUs.", "r²SCAN+SOC single point with band energies (36 atoms, 12 k-points, with a search for the band edges over many further k-points): 2.4 min on 16 vCPUs (AMD EPYC).", "Together these used 18 vCPU-hours."]}}